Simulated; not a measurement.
{"formula": "ErCo3Ga2", "space_group": "P6/mmm", "property": "relaxed structure and formation energy", "method": {"name": "r²SCAN", "program": "our DFT code", "known_error": "On magnetic metals in our tests, it missed measured formation enthalpies by 0.08 eV per atom and volumes by 2% on average. Its competing phases and elements may have used any of our builds. Put on one zero, their energies agreed within 0.13 meV per atom in nine of ten, but about one magnetic run in fifty ended in another state."}, "notes": ["A learned potential took the relaxation's first steps, and DFT finished it. No distortion of lower symmetry was looked for, except any that an order of spins or orbitals brings, so the crystal may be unstable against one.", "The hull is built from a list of measured and predicted phases of these elements, in the same method. Most of those were relaxed by a learned potential and then loosely by DFT, which in a few left the potential's cell as it was.", "The states at the Fermi level are averaged over about 0.1 eV.", "A label such as Er1 counts that element's sites, in the structure's order.", "The formation energy is relative to hcp Er (taken without spin, though weak 5d moments would lower that metal by about 20 meV per atom in r²SCAN with 4f frozen), ferromagnetic fcc Co (lower in r²SCAN than its usual form) and α-Ga.", "The relaxed crystal is itself among the listed phases, one from the Materials Project.", "Er is calculated as trivalent, with its 4f electrons held in the core, so their moment and levels are left out. Its PAW file is pslibrary's, regenerated with an added f projector that was set by agreement with VASP.", "Holding 4f in the core leaves false steps in formation energy from one lanthanide to the next. The energy above the hull mostly cancels these steps. r²SCAN puts the magnetic metals Cr, Fe and Co too low in energy beside many of their compounds, so one that has been made can seem unstable, most of all where that element is among its competing phases. In our tests, the formation energies of CoSb, Co₂P, Zr₂Co, HfCo₂, FeGe, FeSi and Cr₃Si lay about 0.1 to 0.2 eV per atom above measured ones, but those of Pt's alloys with Cr or Fe (CrPt₃, FePt, FePt₃ and Fe₃Pt) lay about as far below. A frozen 4f shell overstates the lanthanides' contraction.", "r²SCAN can give a metal moments that are too large, or that the real one lacks, and can choose the wrong order."], "values": {"formation_energy_eV_per_atom": -0.332, "energy_above_hull_meV_per_atom": 34, "band_gap_eV": 0.0, "states_at_fermi_level_per_eV_per_atom": 0.54, "unenhanced_sommerfeld_coefficient_mJ_per_K2_per_mol_of_atoms": 1.27, "density_g_per_cm3": 9.2, "volume_Å3_per_atom": 14.55, "magnetic_order_without_4f_moments": "antiferromagnetic", "kind_of_order_is_decided_in_this_method": true, "net_moment_without_4f_moments_μB_per_formula_unit": 0.0, "dimensions_of_bonding": 3, "is_polar": false, "nearest_neighbours_Å": {"Co–Co": 2.39, "Co–Ga": 2.44, "Er–Co": 2.8}, "neighbours": {"Er1": "6 Co at 2.80 Å and 12 Ga at 3.34 Å", "Er2": "12 Co (6 at 2.99 and 6 at 3.21 Å) and 6 Ga at 3.02 Å", "Co1": "4 Co at 2.39 Å, 4 Ga at 2.60 Å and 4 Er at 3.21 Å", "Co2": "4 Co (2 at 2.39 and 2 at 2.80 Å), 4 Ga at 2.44 Å and 3 Er (1 at 2.80 and 2 at 2.99 Å)", "Ga": "6 Co (4 at 2.44 and 2 at 2.60 Å), 2 Ga at 2.68 Å and 4 Er (2 at 3.02 and 2 at 3.34 Å)"}, "shortest_distances_of_other_pairs_Å": {"Er–Er": 3.98}, "lowest_mixture_of_other_formulas": [{"formula": "ErGa2", "space_group": "P6/mmm", "share_of_atoms": 0.5, "formation_energy_eV_per_atom": -0.731, "structure_is_from": "the Materials Project"}, {"formula": "Co", "share_of_atoms": 0.5}], "energy_above_that_mixture_meV_per_atom": 34}, "structure": {"cell": {"a": 8.722, "c": 3.975}, "sites": [["Er", "1a", 0, 0, 0], ["Er", "2d", "1/3", "2/3", 0.5], ["Co", "3f", 0.5, 0, 0], ["Co", "6l", 0.1852, 0.3704, 0], ["Ga", "6k", 0.3078, 0, 0.5]], "relaxed_in": "r²SCAN", "before_relaxation": {"source": "a calculated one from the Materials Project", "space_group": "P6/mmm", "cell": {"a": 8.928, "c": 3.837}, "sites": [["Er", "1a", 0, 0, 0], ["Er", "2d", "1/3", "2/3", 0.5], ["Co", "3f", 0.5, 0, 0], ["Co", "6l", 0.1832, 0.3664, 0], ["Ga", "6k", 0.3152, 0, 0.5]]}}, "notes_on_the_results": {"notes": ["Another structure of this formula, one built by analogy with a form of TbCo₃Ga₂, in space group P-62m, lies 16 meV per atom below the crystal. That structure has a formation energy of −0.347 eV per atom and 14.7 Å³ per atom, and is listed with 18 atoms in its primitive cell. On its own mesh of k-points, that structure's gap is zero in r²SCAN."]}, "run_times": {"relaxation_and_ground_state": ["The learned potential PET-OMat, first guess at the structure, which DFT may not use (18 atoms): 11 s on 4 vCPUs (AMD EPYC).", "Our DFT code, r²SCAN single point, 2 runs (18 atoms): 16 s (250 k-points, light settings) and 25 s (54 k-points, spin-polarised) on 4 vCPUs (AMD EPYC).", "Our DFT code, r²SCAN single point, 46 runs (spin-polarised): from 17 s (18 atoms, 250 k-points, light settings) to 6.4 min (36 atoms, 180 k-points, light settings) on 16 vCPUs (AMD EPYC), summing to 50 min.", "Our DFT code, r²SCAN relaxation, 5 runs (spin-polarised): from 34 s (18 atoms, 468 k-points, 4 steps) to 3.3 min (36 atoms, 75 k-points, 7 steps) on 16 vCPUs (AMD EPYC), summing to 7.7 min.", "Our DFT code, r²SCAN single point with band energies (36 atoms, 324 k-points, bands at 68 k-points, spin-polarised): 2.2 min on 16 vCPUs (AMD EPYC).", "Together these used 16 vCPU-hours."]}}